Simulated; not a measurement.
{"formula": "WO3", "space_group": "P2_1/c", "property": "an insulator's quasiparticle gap, with spin–orbit coupling", "method": {"name": "G₀W₀ with spin–orbit coupling, starting from the crystal as relaxed in r²SCAN", "program": "dft", "run_in": "G₀W₀ with spin–orbit coupling", "as_run": ["G₀W₀ from r²SCAN, by the DFT code, on the structure that r²SCAN relaxed in the DFT code, with the screening's full dependence on frequency and without phonons. Each band edge is then moved as spin–orbit coupling moves it in r²SCAN."], "by_quantity": ["band gap, least direct gap: G₀W₀ from r²SCAN, plus r²SCAN's shift by spin–orbit coupling"], "in_general": "One step of many-body perturbation theory corrects the band edges, usually r²SCAN's. With elements beyond Ni, each then moves as spin–orbit coupling moves it in r²SCAN. Excitons and phonons are left out. On 23 heavy-atom crystals it missed measured gaps by 0.2 eV on average and 0.9 at worst, mostly too wide. Beyond those, CsF's was 0.8 too narrow. Copper's filled d levels make gaps about 1 eV too narrow, probably partly because our basis is incomplete. The DFT code calculates the quasiparticle levels, and r²SCAN's with and without the coupling. Our own scripts extrapolate the first in plane waves and k-points, interpolate them onto the crystal's denser bands, and add the coupling's effect.", "caveats": ["No parameter was fitted to measurement, but r²SCAN is G₀W₀'s usual start here because it came nearest to measured gaps in tests, which may have included this crystal."]}, "notes": ["G₀W₀ from r²SCAN, by the DFT code, on the structure that r²SCAN relaxed in the DFT code, with the screening's full dependence on frequency and without phonons. Each band edge is then moved as spin–orbit coupling moves it in r²SCAN."], "structure": {"cell": {"a": 7.341, "b": 7.554, "c": 10.603, "beta": 133.12}, "sites": [["W", "4e", 0.0331, 0.0301, 0.2807], ["W", "4e", 0.4688, 0.5255, 0.7168], ["O", "4e", 0.0229, 0.2406, 0.7353], ["O", "4e", 0.2134, 0.0106, 0.9951], ["O", "4e", 0.2238, 0.0355, 0.5055], ["O", "4e", 0.2787, 0.5339, 0.2787], ["O", "4e", 0.2801, 0.5336, 0.7807], ["O", "4e", 0.5026, 0.7405, 0.2206]], "relaxed_in": "r²SCAN", "starting_structure": "a measured one from the Crystallography Open Database"}, "values": {"band_gap_by_G₀W₀_plus_r²SCAN's_shift_by_spin–orbit_coupling_in_eV": 3.05, "least_direct_gap_by_G₀W₀_plus_r²SCAN's_shift_by_spin–orbit_coupling_in_eV": 3.05, "excess_of_the_least_direct_gap_over_the_band_gap_by_G₀W₀_plus_r²SCAN's_shift_by_spin–orbit_coupling_in_eV": 0}, "notes_on_the_results": {"notes": ["Band gap in G₀W₀, with spin–orbit coupling: 3.05 eV, direct, at Γ. Other k-points, in another valley or along a flat band, lie so near an edge in energy that whether the gap is direct is too close to tell. Taken at face value, the valence band is 0.01 eV lower at the zone-boundary point k = (0, 0, 0.5) than at Γ. Here k is in the reciprocal axes of the conventional cell. Without the coupling the band gap is 3.12 eV. The steps and the error that follow are of that gap.", "In r²SCAN, G₀W₀'s two edge states lie 2.04 eV apart. With bare exact exchange in place of r²SCAN's exchange and correlation they would lie 11.4 eV apart, so screening takes back 8.3 eV. The quasiparticles' weights Z are 0.73 at the top and 0.79 at the bottom.", "Convergence: 16 k-points, with the screening and the empty bands cut off at 100 eV, give an unconverged 2.88 eV. Extrapolating the mesh, from 8 and 16 points, changes that by +0.03 eV. Extrapolating the basis, by runs with harder PAW files and cutoffs of up to 260 eV on a coarser mesh, and by a remainder that is fitted to higher cutoffs in small cells, changes it by +0.22 eV. The numerical error is about ±0.07 eV, mostly from the basis."], "on_the_method": {"caveats": ["The numerical error is about ±0.07 eV, mostly from the basis."], "uncertainty_of_the_calculation": {"band gap": "0.07 eV"}}}, "run_times": {"this_calculation": ["G₀W₀@r²SCAN quasiparticle energies with their ground state, 2 runs (32 atoms): 57 s (2×2×2 k-mesh, 1,103 bands, 100 eV screening cutoff) and 57 s (2 k-points, 2,250 bands, 165 eV screening cutoff) on 16 vCPUs (AMD EPYC).", "G₀W₀@r²SCAN quasiparticle energies with their ground state, 2 runs (32 atoms): 90 s (16 k-points, 1,103 bands, 100 eV screening cutoff) and 2.6 min (2 k-points, 4,270 bands, 260 eV screening cutoff) on 60 vCPUs (Intel Xeon).", "G₀W₀@r²SCAN quasiparticle energies with their ground state, 2 runs (32 atoms, 2 k-points): 23 s (1,103 bands, 100 eV screening cutoff) and 85 s (1,233 bands, 105 eV screening cutoff) on 4 vCPUs (AMD EPYC).", "r²SCAN+SOC single point with band energies (32 atoms, 3×3×3 k-mesh, with a search for the band edges over many further k-points): 31 s on 16 vCPUs (Intel Xeon).", "Together these used 4.9 vCPU-hours."]}}